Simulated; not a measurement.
{"formula": "BaB12H12", "space_group": "P31c", "property": "Seebeck coefficient against doping and temperature", "of": {"carriers": "electrons"}, "method": {"name": "Boltzmann equation at a constant relaxation time, on HSE06's bands with spin–orbit coupling, as our own script fitted them to its levels and r²SCAN's", "program": "The DFT code and BoltzTraP2 26.3.1", "known_error": "In our only tests with gaps over 1 eV in r²SCAN, on three oxides and TiCoSb, whose gaps reach 2.2 eV, it fell short of all 14 measured coefficients, typically by a third."}, "notes": ["BoltzTraP2 interpolated the bands from 19 k-points that symmetry leaves distinct, and misses further points near the edges by about 6 meV.", "Each mass is that of one parabolic band with as many electrons and the same conductivity or Seebeck coefficient.", "The values without an axis are for grains of all orientations side by side.", "While one sign of carrier conducts, the coefficient depends on how the relaxation time changes with energy, and not on its length. The second set of values has scattering in proportion to the density of states, which in doped crystals missed measurements by more, nearly always falling short, and sometimes had the wrong sign.", "Doping only moves the Fermi level in the static crystal's bands, which is crude at 10²¹ per cm³. Phonon drag and polarons are left out, and whether the crystal can be so doped or so heated isn't calculated.", "The remaining notes are on the crystal's structure and ground state.", "The gap in r²SCAN is typically 20 to 30% too narrow, by our tests."], "structure": {"cell": {"a": 7.292, "c": 11.776}, "sites": [["Ba", "2b", "1/3", "2/3", -0.0003], ["B", "6c", 0.0848, 0.4711, 0.3477], ["B", "6c", 0.1365, 0.7194, 0.4023], ["B", "6c", 0.1797, 0.5448, 0.4887], ["B", "6c", 0.2121, 0.6998, 0.2613], ["H", "6c", 0.0016, 0.7596, 0.9223], ["H", "6c", 0.0739, 0.4586, 0.5706], ["H", "6c", 0.0902, 0.4223, 0.8249], ["H", "6c", 0.1243, 0.7243, 0.1816]], "relaxed_in": "r²SCAN", "starting_structure": "a calculated one from the Materials Project"}, "values": {"net_doping_per_cm3": [1e+18, 1e+19, 1e+20, 1e+21], "seebeck_coefficient_microvolt_per_K": {"300 K": [-472, -282, -144, -99], "600 K": [-678, -482, -297, -157], "900 K": [-767, -569, -374, -196]}, "seebeck_coefficient_with_scattering_by_density_of_states_microvolt_per_K": {"300 K": [-384, -192, -27, 61], "600 K": [-539, -342, -151, 2], "900 K": [-628, -429, -234, -59]}, "seebeck_coefficient_by_axis_microvolt_per_K": {"a": {"300 K": [-456, -266, -130, -135], "600 K": [-690, -493, -313, -185], "900 K": [-787, -589, -394, -217]}, "c": {"300 K": [-496, -305, -158, -63], "600 K": [-664, -467, -277, -117], "900 K": [-736, -538, -342, -158]}}, "conductivity_over_relaxation_time_1e18_per_ohm_m_s": {"300 K": [0.025, 0.24, 1.6, 6.5], "600 K": [0.0088, 0.087, 0.8, 5.3], "900 K": [0.0054, 0.054, 0.52, 4.3]}, "conductivity_over_relaxation_time_by_axis_1e18_per_ohm_m_s": {"a": {"300 K": [0.022, 0.2, 1.2, 4.9], "600 K": [0.0074, 0.073, 0.67, 4.8], "900 K": [0.0049, 0.049, 0.48, 4.2]}, "c": {"300 K": [0.031, 0.3, 2.3, 9.8], "600 K": [0.012, 0.11, 1.1, 6.5], "900 K": [0.0063, 0.063, 0.61, 4.6]}}, "fermi_level_above_the_conduction_band_bottom_eV": {"300 K": [-0.08, -0.02, 0.06, 0.15], "600 K": [-0.27, -0.15, -0.03, 0.11], "900 K": [-0.49, -0.31, -0.13, 0.06]}, "conductivity_mass_in_electron_masses": {"300 K": [1.1, 1.2, 1.8, 4.3], "600 K": [3.2, 3.2, 3.5, 5.3], "900 K": [5.2, 5.2, 5.4, 6.5]}, "seebeck_mass_in_electron_masses": {"300 K": [0.85, 0.88, 1.2, 3.6], "600 K": [2.1, 2.1, 2.3, 3.3], "900 K": [2.8, 2.8, 2.8, 3.1]}, "highest_power_factor_over_relaxation_time_1e10_W_per_m_K2_s": {"300 K": 6.4, "600 K": 13, "900 K": 17}, "doping_at_that_power_factor_per_cm3": {"300 K": 1e+21, "600 K": 1e+21, "900 K": 1e+21}, "seebeck_coefficient_at_that_power_factor_microvolt_per_K": {"300 K": -99, "600 K": -157, "900 K": -196}, "with_a_coefficient_of_at_least_100_microvolt_per_K": {"highest_power_factor_over_relaxation_time_1e10_W_per_m_K2_s": {"300 K": 6.4}, "doping_at_that_power_factor_per_cm3": {"300 K": 1e+21}, "seebeck_coefficient_at_that_power_factor_microvolt_per_K": {"300 K": -100}}, "gap_of_these_bands_eV": 6.96}, "ground_state": {"method": "r²SCAN", "program": "dft", "energy_above_hull_meV_per_atom": 0, "magnetic_order": "none"}, "notes_on_the_results": {"notes": ["The bands are r²SCAN's, corrected by a fit to HSE06's own levels at 27 k-points. Near the edges the fit misses a point that is left out of it by about 6 meV, on average.", "The bands have a gap of 6.96 eV, against a gap of 6.26 eV in r²SCAN with spin–orbit coupling.", "Within 0.3 eV of their bottom, the conduction bands have minima at Γ (one valley), at a point near k = (0.08, 0.07, 0.03) (one valley, 0.18 eV higher), at a point near k = (0.1, 0.08, 0.03) (one valley, in one spin–orbit branch, 0.20 eV higher), at Γ (one valley, in one spin–orbit branch, 0.21 eV higher) and further off at other points. Here k is in the reciprocal axes of the conventional cell. Near the valence band's top the fit misses one of HSE06's own levels by 91 meV. Valleys with a barrier of under 15 meV between them count as one. Where the coupling parts the spins, a valley that is named for a point may lie beside it.", "The highest power factor is sought among the dopings of 10¹⁷ to 10²¹ per cm³ that give the coefficient the carriers' own sign, and leave the Fermi level within 0.5 eV of the gap. At 300, 600 and 900 K it is still rising at one of those limits. At 300 K its coefficient is under 100 μV/K in size, so the carriers' own conduction of heat would leave a poor thermoelectric."]}, "run_times": {"this_property": ["r²SCAN+SOC single point with band energies, 3 runs (50 atoms, 32 k-points): from 22 s (bands at 4 k-points) to 1.9 min (bands at 45 k-points) on 16 vCPUs (Intel Xeon), summing to 3.0 min.", "Gaussian-process model of a hybrid's correction to the bands, 3 runs: 1 s each on 4 vCPUs (AMD EPYC), summing to 3 s.", "HSE06+SOC single point with band energies, 2 runs (50 atoms, 12 k-points, light settings): 4.9 min (bands at 5 k-points) and 10 min (bands at 18 k-points) on 32 vCPUs (Intel Xeon).", "BoltzTraP2, band interpolation and Boltzmann transport (50 atoms, 58 bands, 19 irreducible k-points): 4 s on 4 vCPUs (AMD EPYC).", "BoltzTraP2, band interpolation and search for valleys (50 atoms, 58 bands, 19 irreducible k-points): 2 s on 4 vCPUs (AMD EPYC).", "Together these used 9.0 vCPU-hours."]}}